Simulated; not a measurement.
{"material": "P-3m1 Ta₂C(0001) on P6₃/mmc Re(0001)", "family": "joints between two conductors", "design": {"substrate": "Re", "film": "Ta2C", "fit": 1}, "method": "One abrupt interface between two stoichiometric slabs in vacuum, at 0 K, with the film strained to the substrate. Indices are on the axes of each space group's standard setting. Each crystal was relaxed beforehand in r²SCAN+rVV10 in VASP. The learned potential PET-MAD ranked its faces and endings, and with D3 chose the arrangement, and but for magnetic metals and some other magnets set the film's thinning and inner displacements and each slab's far face, which DFT holds as they are. r²SCAN+rVV10 in our DFT code (PAW, 480 eV, dipole correction) relaxed up to 6 Å on each side of the interface, and the same atoms of each slab alone, for up to three pairs of endings. The values are those of the pair with the highest work of separation less the cost of its two cuts, which is the potential's less what the bare slabs gain in DFT.", "check_against_measurements": {"summary": "The works were compared with published values for 30 pairs. The 6 pairs of solid elements, whose values rest on estimated surface energies, were 0.27 J/m² off (root mean square), but the 24 of a metal on a carbide, nitride or boride, mostly measured as liquid drops and then raised by 28% (the median by which the solid metals' calculated surface energies exceed their liquids' measured surface tensions), were 1.3 J/m² too high on average, and their differences hardly beat predicting none (1.15 against 1.26 J/m²). The work functions of 41 faces, nearly all of elements, were 0.31 eV off, and 0.11 eV too low on average. Works between other compounds, and the distance, are unchecked. About a fifth of the library was added after this comparison: most of its magnets, ordered alloys and semimetals, every crystal of over 24 atoms, and those with Pr, Nd or a noble gas.", "properties": {"work of separation": {"bar": "missed, with an error in a change of 1.18 J/m², against a bar of 0.45 and 1.44 for predicting no change", "least_change_taken_as_resolved": "1.45 J/m²"}, "contact potential": {"bar": "missed, with an error in a change of 0.41 eV, against a bar of 0.30 and 0.82 for predicting no change", "least_change_taken_as_resolved": "0.45 eV"}}}, "warnings": ["Nothing tests how far the two crystals would react in time, or whether this interface could be grown. Other faces, endings or oxygen contents can give very different values."], "substrate": {"formula": "Re", "space_group": "P6_3/mmc", "lattice_lengths_A": [2.751, 2.751, 4.448], "face": "(0001)", "cells_in_the_ending": 1, "outer_planes_before_relaxing": "Re, Re at 2.2 Å", "bare_work_function_eV": 5.09}, "film": {"formula": "Ta2C", "space_group": "P-3m1", "lattice_lengths_A": [3.103, 3.103, 4.935], "face": "(0001)", "cells_in_the_ending": 1, "outer_planes_before_relaxing": "Ta, C at 1.3 Å, Ta at 2.5 Å", "on_the_relaxed_bare_face": "each element's outermost atom lies at a depth of 0.0 Å for Ta and 1.2 Å for C", "note": "The lattice lengths are the unstrained crystal's, and the bare levels the strained film's.", "bare_work_function_eV": 5.05}, "fit": "3 cells of Ta₂C(0001) on 4 of Re(0001), with [01-10] along [11-20], in 26.2 Å² and 51 atoms; the film is strained by +2.4% and +2.4% in the plane and −1.4% along its normal", "values": {"work_of_separation_J_per_m2": 5.82, "shortest_distance_across_A": 2.63, "contact_potential_eV": -0.04}, "standard_errors": {}, "definitions": {"work_of_separation_J_per_m2": "The energy to part the interface into two relaxed slabs, with the film still strained.", "shortest_distance_across_A": "The shortest distance between an atom of the substrate and one of the film.", "contact_potential_eV": "The film's work function less the substrate's, on the bare faces that join."}, "search": ["the learned potential PET-MAD, with D3's dispersion, relaxed 32 placings, and has a work of separation of 6.41 J/m² for this one", "Re ends, before relaxing and in one cell of its face, in Re, Re at 2.2 Å", "Ta₂C ends, before relaxing and in one cell of its face, in Ta, C at 1.3 Å, Ta at 2.5 Å"], "other_endings": [], "bonding": "shortest distance across 2.63 Å (Ta–Re, the film's atom first); contacts within 1.17 times their covalent radii and 0.7 Å of both atoms' shortest: Ta–Re 38.1 per nm² at 2.63–3.31 Å", "structure": {"cell_A": [[5.502, 0.0, 0.0], [-2.751, 4.765, 0.0], [0.0, 0.0, 40.32]], "symbols": "Re Re Re Re Re Re Re Re Re Re Re Re Re Re Re Re Re Re Re Re Re Re Re Re Ta C Ta Ta C Ta Ta C Ta Ta C Ta Ta C Ta Ta C Ta Ta C Ta Ta C Ta Ta C Ta", "substrate_atoms": 24, "positions_from_the_learned_potential_A": [[-0.0, 1.59, 7.4], [1.38, 0.79, 9.52], [0.0, 1.59, 11.78], [1.37, 0.79, 14.0], [-0.01, 1.61, 16.24], [1.26, 0.8, 18.41], [-1.38, 3.97, 7.4], [-0.0, 3.18, 9.52], [-1.38, 3.97, 11.78], [0.0, 3.18, 14.0], [-1.37, 3.97, 16.23], [0.07, 3.28, 18.41], [2.75, 1.59, 7.4], [4.13, 0.79, 9.52], [2.75, 1.59, 11.78], [4.13, 0.79, 13.99], [2.74, 1.56, 16.23], [4.13, 0.79, 18.49], [1.38, 3.97, 7.4], [2.75, 3.18, 9.52], [1.38, 3.97, 11.78], [2.75, 3.17, 14.0], [1.4, 3.97, 16.23], [2.81, 3.07, 18.41], [4.13, 0.8, 32.92], [0.46, 0.8, 31.7], [2.3, 3.97, 30.51], [4.13, 0.79, 28.09], [0.46, 0.8, 26.87], [2.29, 3.97, 25.65], [4.13, 0.79, 23.26], [0.49, 0.79, 22.03], [2.25, 4.03, 20.82], [1.38, 2.38, 32.92], [3.22, 2.39, 31.7], [2.3, 0.8, 30.51], [1.38, 2.38, 28.09], [3.21, 2.38, 26.87], [2.29, 0.79, 25.65], [1.38, 2.38, 23.25], [3.2, 2.4, 22.03], [2.37, 0.79, 20.82], [-1.37, 3.97, 32.92], [0.46, 3.97, 31.7], [-0.45, 2.38, 30.51], [-1.37, 3.97, 28.09], [0.46, 3.97, 26.87], [-0.46, 2.38, 25.65], [-1.37, 3.96, 23.24], [0.45, 3.94, 22.03], [-0.49, 2.31, 20.82]], "relaxed_positions_A": [[-0.0, 1.59, 7.4], [1.38, 0.79, 9.52], [0.0, 1.59, 11.78], [1.38, 0.79, 13.95], [-0.02, 1.62, 16.24], [1.24, 0.82, 18.38], [-1.38, 3.97, 7.4], [0.0, 3.18, 9.52], [-1.38, 3.97, 11.78], [0.0, 3.18, 13.95], [-1.37, 3.98, 16.23], [0.08, 3.28, 18.39], [2.75, 1.59, 7.4], [4.13, 0.79, 9.52], [2.75, 1.59, 11.78], [4.13, 0.79, 13.95], [2.73, 1.56, 16.24], [4.13, 0.79, 18.45], [1.38, 3.97, 7.4], [2.75, 3.18, 9.52], [1.38, 3.97, 11.78], [2.75, 3.18, 13.95], [1.41, 3.97, 16.24], [2.84, 3.06, 18.39], [4.11, 0.77, 32.92], [0.44, 0.77, 31.7], [2.28, 3.95, 30.51], [4.11, 0.77, 28.09], [0.44, 0.77, 26.87], [2.27, 3.94, 25.65], [4.11, 0.77, 23.22], [0.47, 0.76, 22.01], [2.22, 4.0, 20.76], [1.36, 2.36, 32.92], [3.19, 2.36, 31.7], [2.28, 0.77, 30.51], [1.36, 2.36, 28.09], [3.19, 2.36, 26.87], [2.27, 0.77, 25.65], [1.35, 2.36, 23.22], [3.17, 2.38, 22.01], [2.35, 0.78, 20.76], [-1.39, 3.95, 32.92], [0.44, 3.95, 31.7], [-0.48, 2.36, 30.51], [-1.4, 3.94, 28.09], [0.44, 3.95, 26.87], [-0.48, 2.36, 25.65], [-1.4, 3.95, 23.21], [0.42, 3.92, 22.02], [-0.51, 2.29, 20.76]], "largest_force_eV_per_A": 0.066}, "run_times": ["structure search with the learned potential PET-MAD and D3 (51 atoms): 115 s on 16 vCPUs (AMD EPYC).", "r²SCAN+rVV10 relaxation of a slab in our DFT code, 3 runs (24 to 51 atoms): 38 to 144 s each on 16 vCPUs (AMD EPYC, Intel Xeon).", "r²SCAN+rVV10 single point of a slab in our DFT code, 3 runs (24 to 51 atoms): 51 to 103 s each on 16 vCPUs (AMD EPYC, Intel Xeon)."]}